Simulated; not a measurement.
{"formula": "Sc6NbIn5", "space_group": "Cmmm", "property": "plasma frequency and Fermi velocity", "method": {"name": "r²SCAN", "program": "The DFT code and BoltzTraP2 26.3.1", "known_error": "In our tests on 28 metals, its plasma frequencies missed the measured ones by 13% in the median and were mostly too high, most of all in the magnets Fe and FeSn, at 1.7 and 2.6 times the measured."}, "notes": ["BoltzTraP2 interpolated the bands from 369 irreducible k-points. The sums over the Fermi surface are at 300 K, without spin–orbit coupling. The plasma frequency is Drude's, unscreened. All electrons are taken to have one mean free path λ, which isn't calculated. Correlations that make electrons heavier are left out."], "values": {"plasma_frequency_eV": 2.34, "rms_fermi_velocity_1e5_m_per_s": 2.54, "resistivity_times_mean_free_path_1e-16_ohm_m2": 24.9, "lowest_plasma_frequency_eV": 2.15, "highest_plasma_frequency_eV": 2.61, "resistivity_times_mean_free_path_along_best_axis_1e-16_ohm_m2": 20.7, "resistivity_times_mean_free_path_along_worst_axis_1e-16_ohm_m2": 29.4}, "structure": {"cell": {"a": 5.002, "b": 15.022, "c": 7.014}, "sites": [["Sc", "4k", 0, 0, 0.247], ["Sc", "8n", 0, 0.3359, 0.2387], ["Nb", "2b", 0.5, 0, 0], ["In", "2c", 0.5, 0, 0.5], ["In", "4i", 0, 0.1559, 0], ["In", "4j", 0, 0.1701, 0.5]], "relaxed_in": "r²SCAN", "starting_structure": "a calculated one from the Alexandria database"}, "ground_state": {"method": "r²SCAN", "program": "dft", "energy_above_hull_meV_per_atom": 29, "magnetic_order": "none"}, "notes_on_the_results": {"notes": ["The plasma frequency is 2.61 eV along a, 2.24 along c and 2.15 along b, with a root mean square of 2.34. On their own k-mesh, these sums have 0.71 states per eV and atom at the Fermi level.", "The resistivity times λ is 20.7 × 10⁻¹⁶ Ω m² along a, 26.3 along b and 29.4 along c, with a harmonic mean of 24.9."]}, "run_times": {"this_property": ["r²SCAN single point with band energies, 5 runs (12 atoms, 162 k-points): from 5 s (bands at 60 k-points) to 21 s (bands at 320 k-points) on 16 vCPUs (AMD EPYC), summing to 69 s.", "BoltzTraP2, band interpolation and Boltzmann transport, 3 runs (12 atoms, 6 bands): from 3 s (60 irreducible k-points) to 5 s (369 irreducible k-points) on 4 vCPUs (AMD EPYC), summing to 12 s.", "Together these used 19 vCPU-minutes."]}}